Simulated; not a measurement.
{"formula": "Ba2N2Te", "space_group": "C2/m", "property": "a calculation that gave no result", "of": {"calculation": "magnetocrystalline anisotropy", "settings": {"functional": "r2SCAN", "self-consistent": false}}, "method": {"name": "magnetocrystalline anisotropy, for the crystal as relaxed in r²SCAN+rVV10", "program": "dft"}, "notes": ["The remaining notes are on the crystal's structure and ground state.", "r²SCAN+rVV10 can choose the wrong magnetic order, or give one to a crystal that really has none."], "caution": "The crystal's structure or ground state is in some doubt; see the notes after the results.", "structure": {"cell": {"a": 8.045, "b": 4.528, "c": 8.226, "beta": 112.98}, "sites": [["Ba", "4i", 0.2207, 0, 0.7149], ["N", "4i", 0.4464, 0, 0.537], ["Te", "2a", 0, 0, 0]], "relaxed_in": "r²SCAN+rVV10", "starting_structure": "a calculated one from the Alexandria database"}, "ground_state": {"method": "r²SCAN+rVV10", "program": "dft", "energy_above_hull_meV_per_atom": 60, "magnetic_order": "antiferromagnetic"}, "notes_on_the_results": {"notes": ["The anisotropy is not settled, since second variation couldn't be solved, and self-consistent runs alone aren't made for an order of so low a symmetry. The finest k-mesh has 72 points, with a smearing of 0.05 eV.", "The remaining notes are on the crystal's structure and ground state.", "In r²SCAN+rVV10, a gap as narrow as this crystal's is often half the real one, or less."]}, "run_times": {"this_calculation": ["r²SCAN single point with force-theorem magnetic anisotropy, stopped by an error (10 atoms, 72 k-points, spin-polarised): 58 s on 16 vCPUs (Intel Xeon).", "r²SCAN single point (10 atoms, 72 k-points, spin-polarised): 24 s on 4 vCPUs (Intel Xeon).", "pymatgen, Ewald sums of magnetic dipoles: 1 s on 4 vCPUs (AMD EPYC).", "Together these used 17 vCPU-minutes."]}}